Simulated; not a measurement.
{"material": "amorphous SiO₂/largely crystalline HfO₂ with an oxide layer of Zr, at 10.9×10¹⁴ cations/cm²", "family": "thinner and thicker dipole layers between amorphous silica and largely crystalline hafnia", "design": {"dopant": "Zr", "codopant": null, "share": 50, "cations": 12}, "added_cations_1e14_per_cm2": {"Zr": 10.88}, "method": "Learned potentials made this structure. NEP89 quenched the two films, and PET-MAD relaxed them, and then, with every mass set to 25 u, melted the middle of the stack at 5000 K, held it at 3200 K for 4.5 ps, cooled it to 1400 K in 9 ps and then to 100 K, and relaxed it. r²SCAN in our DFT code at 500 eV (PAW, Γ point, dipole correction) then relaxed it for up to 12 steps, towards 0.12 eV/Å. Atoms tagged 0 stayed where the potentials put them, and those tagged 2 moved as one body. The undoped stacks' and crystalline oxides' values were calculated beforehand in our DFT code, with the same PAW files. A threshold shift is the vacuum step of a blank, which is the same stack with a layer of HfO₂, less this stack's. The blank's layer has as many cations as this one. What HSE06 adds to the blank is taken from a blank with eight. No cell was tested for whether bonds still join the silica to the hafnia.", "check_against_measurements": {"summary": "At these doses this method failed its check, on La, Al and Y. With 4 cations their shifts from the blank were 0.165 V off (root mean square), where predicting no shift gives 0.166, and with 12 they were 0.37 V off, against 0.29. From the stack with no layer, which wasn't the check's zero, they were 0.05 and 0.20 V off. At both doses the three came out in the measured order, and differences between them were 0.04 and 0.31 V off, against 0.26 and 0.47 for predicting none. The measured values were interpolated or scaled from other doses. The other elements, and the gap, thickness and energy, are unchecked.", "properties": {}}, "limits": "There is no silicon channel, gate metal or fixed charge, and the layer was put at the interface by hand. The potentials have no explicit long-range electrostatics. PET-MAD's energies favour large dipoles more than r²SCAN's do, so it probably exaggerates differences between layers. The slab's free faces can set its gap. The melt's height is fixed by an assumed volume for each oxide, which the added thickness mostly repeats.", "zero_of_the_shifts": "The blank only adds HfO₂ to HfO₂, which should shift nothing, yet its vacuum step lies 0.41 ± 0.05 V from that of the stack with no layer, for an unknown cause. So the zero of these shifts is unsure by about that much, and those from the blank were mostly more negative than the measured ones. This layer's mean shift is negative from the blank and positive from the stack with no layer, so the calculation doesn't show which way it moves a threshold.", "cells": 128, "threshold_shift_V": {"mean": -0.118, "standard_error": 0.066}, "added_thickness_angstrom": {"mean": 3.901, "standard_error": 0.024}, "slab_gap_r2SCAN_plus_HSE06_opening_eV": {"mean": 5.024, "standard_error": 0.039}, "energy_per_cation_from_crystalline_oxide_eV": {"mean": 0.341, "standard_error": 0.023}, "single_cells_shifts_V": [1.29, 0.47, 0.32, 1.09, -0.82, -0.07, -0.19, 0.13, 0.57, 0.97, -0.49, -0.99, -1.45, 1.48, 0.4, -0.05, -0.75, 0.55, 0.46, -0.17, -0.33, 0.31, 0.77, -0.11, -0.15, -0.03, -1.3, 0.1, -0.51, 2.73, 0.18, -1.0, 0.18, -0.37, -0.09, -0.16, -0.65, -0.14, -0.03, -0.34, 0.23, 0.22, -0.22, 0.41, 0.17, -0.16, -0.51, -0.25, -0.39, -0.96, -1.95, -0.71, -1.43, 0.38, -0.52, -0.65, 1.07, -0.41, -0.35, 0.04, 0.94, -0.02, -2.36, 0.76, -1.28, -0.32, -1.66, -0.44, 0.68, -0.51, 0.23, -0.56, 0.22, 0.44, -0.07, -0.22, -0.22, 0.22, -0.77, 0.53, 0.33, 0.41, 0.15, -0.41, -0.37, 0.6, -0.12, 0.57, 0.57, -0.51, -0.12, -0.86, -0.42, -1.36, -0.73, -0.45, -0.2, -1.59, -0.74, -0.23, 0.81, 0.1, 0.18, -0.26, -0.14, -0.08, -0.4, 1.59, -0.99, 0.28, -0.6, -0.58, -0.73, -0.45, 0.59, 0.01, 1.24, -0.97, -0.39, -0.56, 1.03, 1.0, 0.54, 0.22, -0.55, -1.84, 0.11, -0.24], "report": "Means over 128 cells, each ± its standard error. Learned potentials melted, quenched and relaxed them, and r²SCAN relaxed their middles further.\nThreshold shift from the blank: −0.12 ± 0.07 V. Single cells scatter by 0.75 V, with quartiles of −0.51, −0.15 and +0.31 V.\nThat is a dipole of −0.03 ± 0.02 D for each added cation, counted positive where the hafnia's side is positive.\nFrom the stack with no layer, the shift would be +0.29 ± 0.06 V. At this dose that zero came nearer the measurements, on the three elements that were compared.\nFormal ionic charges on the same atoms, with no electronic screening, would give −0.05 ± 0.35 V from the blank.\nIn 4 of the cells, HSE06 at fixed atoms moves the shift by +0.01 ± 0.02 V. That isn't included.\nNo measured shift was compared for Zr.\nZr: effective coordination number 5.3, with Zr–O bonds of 2.08 Å. Of its oxygens, 31% also bind Si and 49% Hf. Its depths have a standard deviation of 2.0 Å.\nAgainst the stack with no layer, Si–O–Si bridges change by −2.4 ± 0.2 a cell, and oxygens on just one Si by +4.9 ± 0.4. Against the blank, whose HfO₂ itself opens about two bridges, they change by −0.1 ± 0.2 and +0.1 ± 0.4.\nThickness added to the stack with no layer: +3.90 ± 0.02 Å. The melt was held 3.99 Å taller, by an assumed 36.7 Å³ for each added cation with its oxygen, so this thickness mostly repeats an input.\nGap of the whole slab: 5.02 ± 0.04 eV, against 5.10 in the blank. It is r²SCAN's mean of 3.94 eV, plus the 1.09 eV that HSE06 adds in 4 of the cells.\nIn r²SCAN the highest filled state lies 95% on O, with 29% in the two unmelted outer layers. In r²SCAN the lowest empty state lies 40% on Zr, 37% on O, 22% on Hf, with 24% in the two unmelted outer layers. A state's shares are as our DFT code divides it among the atoms, and another division would give other shares.\nEnergy to take in a cation from ZrO₂ (space group 14, relaxed in r²SCAN in VASP): +0.34 ± 0.02 eV. It includes what the fast quench leaves in the glass.\nThe blank's layer has as many cations as this one. What HSE06 adds to the blank is taken from a blank with eight. No cell was tested for whether bonds still join the silica to the hafnia.\nr²SCAN's root mean square force on the melted atoms was 0.16 eV/Å before it relaxed them. The largest force left in a cell has a median of 0.10 eV/Å, and is at most 2.11.", "run_times": ["melt and quench of 2 cells with the learned potential PET-MAD, 64 runs (180 atoms): 3,702 to 5,894 s each on 4 vCPUs (AMD EPYC, Intel Xeon).", "r²SCAN relaxation in our DFT code, 128 runs (180 atoms): 91 to 1,520 s each on 16 vCPUs (AMD EPYC, Intel Xeon).", "HSE06 single point in our DFT code, 4 runs (180 atoms): 464 to 622 s each on 16 vCPUs (AMD EPYC)."]}